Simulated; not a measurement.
{"formula": "Pd14GaSn", "space_group": "P4/mmm", "property": "optical response and colour of a metal", "method": {"name": "r²SCAN", "program": "dft", "known_error": "In our tests on 21 metals, its reflectance near 633 nm missed the measured one by 4 percentage points in the median, but by 19 to 28 in copper, TiN and AuAl₂, and in an earlier test by 38 in VN."}, "notes": ["The spectrum is that of independent particles, without local fields or spin–orbit coupling. The free electrons' damping isn't calculated, but taken as 0.1 eV. The transitions between bands are smeared by 0.1 eV, and their lifetimes, which would smooth peaks and dips, are left out.", "A reflectance is a flat surface's at normal incidence, and the colour is that of its mirror reflection in daylight. They and ε are means over polarisations. The film is free-standing and has that mean ε, and the sunlight is AM1.5G. The sphere is far smaller than the wavelength, and a value for a range is a mean over photon energy.", "The lowest plasmon is taken as the first energy at which ε₁ rises through zero with an ε₂ under 2, or under 5 if that zero is sharp."], "structure": {"cell": {"a": 5.632, "c": 7.624}, "sites": [["Pd", "1a", 0, 0, 0], ["Pd", "1c", 0.5, 0.5, 0], ["Pd", "2e", 0, 0.5, 0.5], ["Pd", "2f", 0, 0.5, 0], ["Pd", "8r", 0.2471, 0.2471, 0.2538], ["Ga", "1b", 0, 0, 0.5], ["Sn", "1d", 0.5, 0.5, 0.5]], "relaxed_in": "r²SCAN", "starting_structure": "a calculated one from the Alexandria database"}, "values": {"unscreened_plasma_energy_of_free_electrons_eV": 4.73, "least_unscreened_plasma_energy_over_polarisations_eV": 4.45, "polarisation_of_plasmon_and_onset": "none, as they are those of the mean ε", "lowest_plasmon_eV": null, "interband_onset_eV": null, "reflectance_percent": {"450 nm": 59, "550 nm": 63, "633 nm": 68, "650 nm": 68}, "permittivity_at_633_nm": {"ε1": -12, "ε2": 19}, "interband_ε2": {"0.5 eV": 88, "0.75 eV": 59, "1 eV": 43, "1.25 eV": 33, "1.5 eV": 28, "2 eV": 18, "3 eV": 11, "5 eV": 5.4}, "plasmonic_quality_−ε1/ε2_at_633_nm": 0.64, "colour_CIELAB": {"L*": 84, "a*": 2, "b*": 4, "C*": 5}, "sunlight_absorbed_by_an_opaque_piece_percent": 31, "daylight_through_a_10_nm_film_percent": 25, "width_of_hyperbolic_range_eV": 0.0, "absorption_of_a_small_sphere_in_water_um2_per_um3": {"400 to 700 nm": 18, "700 to 1350 nm": 3.9}, "mean_interband_ε2_from_800_to_2500_nm": 46}, "ground_state": {"method": "r²SCAN", "program": "dft", "energy_above_hull_meV_per_atom": 19, "magnetic_order": "none"}, "notes_on_the_results": {"notes": ["The free electrons' plasma energy is 4.73 eV (4.9 across c and 4.5 along c). The mean ε₁ first rises through zero at 7.13 eV, but with an ε₂ of 2.8 that is too damped to count as a plasmon. With such a loss a zero counts only if its width is under a fifth of its energy, and this one's width is 4.49 eV. The mean ε has no plasmon up to 24 eV.", "The mean ε₂ of the transitions between bands is already over 1 at 0.3 eV, the lowest energy that is looked at, so no onset is given.", "At 633 nm, depending on the polarisation, it reflects 67% across c and 69% along c, a contrast of 3 points by the unrounded values.", "The absorption of a small sphere of it in water has no strong, clear peak between 0.5 and 5 eV, but rises to 83 μm² per μm³ by 5 eV. The sphere's plasmon needs ε₁ near −3.5 and a small ε₂.", "From 7.07 eV to 7.28 eV, ε₁ is negative for one polarisation and positive for another. But to count as hyperbolic it has to be larger in size than ε₂ in both, and no such range is 0.05 eV wide. Within that stretch it comes nearest at 7.17 eV, where ε is 0.13 + 2.8i across c and −0.12 + 2.7i along c."]}, "run_times": {"this_property": ["r²SCAN single point with independent-particle optics (16 atoms, 256 k-points, 286 bands, k·p interpolation between the k-points): 5.2 min on 4 vCPUs (AMD EPYC)."]}}